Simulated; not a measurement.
{"formula": "Sr4AuN2", "space_group": "Cmcm", "property": "plasma frequency and Fermi velocity", "method": {"name": "r²SCAN+rVV10", "program": "The DFT code and BoltzTraP2 26.3.1", "known_error": "In our tests on 28 metals, its plasma frequencies missed the measured ones by 13% in the median and were mostly too high, most of all in the magnets Fe and FeSn, at 1.7 and 2.6 times the measured."}, "notes": ["BoltzTraP2 interpolated the bands from 795 irreducible k-points. The sums over the Fermi surface are at 300 K, without spin–orbit coupling. The plasma frequency is Drude's, unscreened. All electrons are taken to have one mean free path λ, which isn't calculated. Correlations that make electrons heavier are left out."], "values": {"plasma_frequency_eV": 2.39, "rms_fermi_velocity_1e5_m_per_s": 4.0, "resistivity_times_mean_free_path_1e-16_ohm_m2": 35.4, "lowest_plasma_frequency_eV": 1.15, "highest_plasma_frequency_eV": 3.53, "resistivity_times_mean_free_path_along_best_axis_1e-16_ohm_m2": 16.2, "resistivity_times_mean_free_path_along_worst_axis_1e-16_ohm_m2": 145}, "structure": {"cell": {"a": 3.924, "b": 12.901, "c": 13.458}, "sites": [["Sr", "4a", 0, 0, 0], ["Sr", "4c", 0, 0.4275, 0.25], ["Sr", "8f", 0, 0.2618, 0.5997], ["Au", "4c", 0, 0.1166, 0.25], ["N", "8f", 0, 0.3629, 0.0665]], "relaxed_in": "r²SCAN+rVV10", "starting_structure": "a calculated one from the Alexandria database"}, "ground_state": {"method": "r²SCAN+rVV10", "program": "dft", "energy_above_hull_meV_per_atom": 76, "magnetic_order": "none"}, "notes_on_the_results": {"notes": ["The plasma frequency is 3.53 eV along a, 1.82 along b and 1.15 along c, with a root mean square of 2.39. On their own k-mesh, these sums have 0.33 states per eV and atom at the Fermi level.", "The resistivity times λ is 16.2 × 10⁻¹⁶ Ω m² along a, 61.4 along b and 145 along c, with a harmonic mean of 35.4."]}, "run_times": {"this_property": ["r²SCAN+rVV10 single point with band energies, 7 runs (14 atoms, 180 k-points): from 18 s (bands at 54 k-points) to 46 s (bands at 795 k-points) on 16 vCPUs (AMD EPYC), summing to 3.5 min.", "BoltzTraP2, band interpolation and Boltzmann transport, 4 runs (14 atoms, 4 bands): from 2 s (124 irreducible k-points) to 4 s (795 irreducible k-points) on 4 vCPUs (AMD EPYC), summing to 13 s.", "Together these used 56 vCPU-minutes."]}}